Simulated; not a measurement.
{"formula": "C12H6Br4O4S", "space_group": "C2/c", "property": "relaxed structure and formation energy", "method": {"name": "r²SCAN+rVV10", "program": "dft", "known_error": "On molecular and organic crystals with hydrogen in our tests, none with a Hubbard U, it put 14 formation energies 0.1 eV per atom below their measured enthalpies, and made volumes 5% too small, on average. Its competing phases and elements may have used any of our builds. Put on one zero, their energies agreed within 0.13 meV per atom in nine of ten, but about one magnetic run in fifty ended in another state."}, "notes": ["The hull is built from a list of measured and predicted phases of these elements, in the same method. Most of those were relaxed by a learned potential and then loosely by DFT, which in a few left the potential's cell as it was.", "The formation energy leaves out zero-point energy, which matters with so much hydrogen.", "The cohesive energy is relative to free atoms, and not to free molecules.", "An organic compound can lie far above the hull and still keep, since its bonds change only over high barriers.", "The groups are judged by their atoms' distances, and leave out bonds to metals.", "A label such as C1 counts that element's sites, in the structure's order.", "The formation energy is relative to graphite, H₂ molecules, O₂ molecules, orthorhombic S₈ and solid Br₂.", "Our list of phases has no other structure of this formula, so none was compared.", "In a crystal of molecules, the gap in r²SCAN+rVV10 was typically 35 to 45% narrower than by G₀W₀ in our tests."], "values": {"formation_energy_eV_per_atom": -0.2, "energy_above_hull_meV_per_atom": 265, "cohesive_energy_eV_per_atom": 4.9, "band_gap_eV": 3.3, "gap_is_direct": true, "least_direct_gap_eV": 3.3, "density_g_per_cm3": 2.57, "volume_Å3_per_atom": 13.56, "magnetic_order": "none", "covalent_groups_of_non_metals_per_formula_unit": {"C12H6Br4O4S": 1}, "dimensions_of_bonding": 0, "is_polar": false, "nearest_neighbours_Å": {"H–O": 0.98, "C–H": 1.08, "C–O": 1.33, "C–C": 1.38, "O–S": 1.45, "C–Br": 1.88}, "neighbours": {"C1 and C4": "1 H at 1.08 Å and 2 C at 1.38 to 1.39 Å (C–C–C 118 to 119°)", "C2": "2 C at 1.39 Å (122° apart) and 1 S at 1.76 Å", "C3 and C6": "2 C at 1.38 to 1.41 Å (122° apart) and 1 Br at 1.88 to 1.89 Å", "C5": "1 O at 1.33 Å and 2 C at 1.40 and 1.41 Å", "H1 and H3": "1 C at 1.08 Å", "H2": "1 O at 0.98 Å, facing 1 O at 1.91 Å (O–H···O 139°)", "O1": "1 S at 1.45 Å", "O2": "1 H at 0.98 Å and 1 C at 1.33 Å", "S": "2 O at 1.45 Å (120° apart) and 2 C at 1.76 Å", "Br1 and Br2": "1 C at 1.88 to 1.89 Å"}, "lowest_mixture_of_other_formulas": [{"formula": "C", "share_of_atoms": 0.407}, {"formula": "(H3O)Br", "space_group": "R3m", "share_of_atoms": 0.37, "formation_energy_eV_per_atom": -0.827, "structure_is_from": "the Materials Project"}, {"formula": "CO2", "space_group": "Pa-3", "share_of_atoms": 0.111, "formation_energy_eV_per_atom": -1.384, "structure_is_from": "the Materials Project"}, {"formula": "SBr4", "space_group": "Ama2", "share_of_atoms": 0.062, "formation_energy_eV_per_atom": -0.045, "structure_is_by_analogy": true}, {"formula": "S2Br2", "space_group": "Aea2", "share_of_atoms": 0.049, "formation_energy_eV_per_atom": -0.05, "structure_is_from": "the Materials Project"}], "energy_above_that_mixture_meV_per_atom": 265}, "structure": {"cell": {"a": 13.496, "b": 11.929, "c": 9.104, "beta": 92.34}, "sites": [["C", "8f", 0.0732, 0.2035, 0.4316], ["C", "8f", 0.0938, 0.2741, 0.3148], ["C", "8f", 0.1432, 0.1252, 0.4768], ["C", "8f", 0.1828, 0.2676, 0.2437], ["C", "8f", 0.2344, 0.115, 0.4084], ["C", "8f", 0.2482, 0.3114, 0.7081], ["H", "8f", 0.0031, 0.208, 0.4851], ["H", "8f", 0.1433, 0.4698, 0.5997], ["H", "8f", 0.1973, 0.3221, 0.1519], ["O", "8f", 0.0372, 0.4273, 0.1265], ["O", "8f", 0.2034, 0.4641, 0.5434], ["S", "4e", 0, 0.3664, 0.25], ["Br", "8f", 0.1164, 0.0276, 0.6328], ["Br", "8f", 0.1281, 0.3276, 0.805]], "relaxed_in": "r²SCAN+rVV10", "before_relaxation": {"source": "a measured one from the Crystallography Open Database", "space_group": "C2/c", "cell": {"a": 13.563, "b": 12.075, "c": 9.293, "beta": 91.72}, "sites": [["C", "8f", 0.074, 0.2015, 0.4298], ["C", "8f", 0.0933, 0.2697, 0.3135], ["C", "8f", 0.1431, 0.1259, 0.4751], ["C", "8f", 0.1815, 0.2625, 0.2434], ["C", "8f", 0.2338, 0.1154, 0.4066], ["C", "8f", 0.2493, 0.3145, 0.708], ["H", "8f", 0.024, 0.211, 0.469], ["H", "8f", 0.161, 0.467, 0.6], ["H", "8f", 0.196, 0.306, 0.165], ["O", "8f", 0.0381, 0.4209, 0.1298], ["O", "8f", 0.2035, 0.4624, 0.5431], ["S", "4e", 0, 0.3608, 0.25], ["Br", "8f", 0.1169, 0.0311, 0.6309], ["Br", "8f", 0.1298, 0.33, 0.8048]]}}, "measured": ["Measured at 173 K: a = 13.563 Å, b = 12.075 Å, c = 9.293 Å and β = 91.72° (Crystal Growth & Design, 2010; COD 4501861). The relaxed volume is 3.7% smaller. In the measured cell, the relaxed fractional coordinates put every atom but H within 0.09 Å of its measured place, and every H within 0.33 Å. A measured place of H is often rough, above all where it was found with X-rays, which hardly see H and put it too near the atom that it is bonded to."], "notes_on_the_results": {"notes": ["DFT reaches this structure both by itself and after a learned potential has taken the relaxation's first steps. No distortion of lower symmetry was looked for, except any that an order of spins or orbitals brings, so the crystal may be unstable against one.", "The strongest bonds, judged by their lengths, form separate C₁₂H₆O₄SBr₄ groups, and the shortest contact between those is H–O at 1.91 Å. Between atoms other than H it is O–O at 2.72 Å.", "No moments survive from a start with parallel spins.", "The band gap is direct, at a point near k = (0, 0.67, 0). The valence bands are as high at the zone-boundary point k = (1, 0, 0), to within 0.01 eV. The conduction bands are as low at a point near k = (0.31, 0.01, −0.24), to within 0.01 eV. Here k is in the reciprocal axes of the conventional cell."]}, "run_times": {"relaxation_and_ground_state": ["The learned potential PET-MAD, first guess at the structure, which DFT may not use (54 atoms): 32 s on 4 vCPUs (AMD EPYC).", "r²SCAN+rVV10 single point, 2 runs (54 atoms, 18 k-points, spin-polarised): 17 to 19 s each on 16 vCPUs.", "r²SCAN+rVV10 relaxation, 5 runs (54 atoms): from 14 s (12 k-points, 9 steps) to 31 s (18 k-points, 11 steps) on 16 vCPUs (AMD EPYC), summing to 1.7 min.", "r²SCAN+rVV10 single point with band energies, 3 runs (54 atoms, 18 k-points): from 13 s (bands at 15 k-points) to 27 s (bands at 59 k-points) on 16 vCPUs (AMD EPYC), summing to 62 s.", "Together these used 55 vCPU-minutes."]}}